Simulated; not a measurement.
{"formula": "LaS", "space_group": "Fm-3m", "property": "the elastic constants, and the bulk, shear and Young's moduli", "method": {"name": "small strains, starting from the crystal as relaxed in r²SCAN+D3", "program": "our DFT code", "run_in": "r²SCAN+D3", "as_run": ["Our DFT code strained the relaxed crystal, in r²SCAN+D3."], "in_general": "The cell is strained slightly along each independent direction, its atoms are relaxed, and the elastic constants are read from the stresses, in the ground state's own method and magnetic order. The moduli are Hill's means for a dense polycrystal at 0 K. They say how a perfect crystal gives at first, and nothing of when it yields or breaks. Our DFT code, VASP or ABINIT gives the forces and stresses, and our own scripts fit the constants to them. Outside our DFT code they also relax the atoms, and they correct VASP's stress for its cutoff."}, "notes": ["Our DFT code strained the relaxed crystal, in r²SCAN+D3."], "caution": "Some of these results are doubtful; see the notes after them.", "structure": {"cell": {"a": 5.859}, "sites": [["La", "4a", 0, 0, 0], ["S", "4b", 0.5, 0.5, 0.5]], "relaxed_in": "r²SCAN+D3", "starting_structure": "a measured one from the Crystallography Open Database"}, "values": {"bulk_modulus_in_GPa": 88, "shear_modulus_in_GPa": 42, "Young's_modulus_in_GPa": 110}, "notes_on_the_results": {"notes": ["Elastic constants in GPa (atoms relaxed under strains of about 2%): C₁₁ = 212, C₁₂ = 25.7, C₄₄ = 23.5.", "A polycrystal, by Hill's mean: bulk modulus 87.8 GPa, shear modulus 42.5 GPa, Young's modulus 110 GPa, Poisson's ratio 0.29. The crystal is so anisotropic that the mean is only a rough guide, since Reuss's and Voigt's bounds put the shear modulus between 33.6 and 51.4 GPa."]}, "run_times": {"this_calculation": ["Our DFT code, r²SCAN+D3 relaxation in a fixed cell for the elastic constants, 2 runs (2 atoms, 20×20×20 k-mesh, 1 step): 20 s each on 16 vCPUs (Intel Xeon)."]}}